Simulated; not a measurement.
{"formula": "CrMn4Al3", "space_group": "P4/mmm", "property": "magnetic ground state among collinear orders", "method": {"name": "r²SCAN", "program": "dft", "known_error": "On metals of V to Ni other than oxides and halides in our tests, it told rightly whether a magnet has a net moment or is an antiferromagnet in 82 of 96, made strong magnets' net moments 14% too large on average, and gave moments to 13 of 22 that have no magnetic order. Its competing phases and elements may have used any of our builds. Put on one zero, their energies agreed within 0.13 meV per atom in nine of ten, but about one magnetic run in fifty ended in another state."}, "notes": ["The moments are spins alone, and a site's is that within a sphere whose radius is about 0.4 of its atom's shortest bond.", "A label such as Mn1 counts that element's sites, in the structure's order.", "r²SCAN puts the magnetic metals Cr, Fe and Co too low in energy beside many of their compounds, so one that has been made can seem unstable, most of all where that element is among its competing phases.", "Plain r²SCAN's moments in the antiferromagnetic metals that we tested were about right where the measured ones are large, but 1 to 2 μB too high where those are about 2 μB or less. Plain r²SCAN also gives moments, small or large, to many metals that have no magnetic order.", "r²SCAN's large moments on Mn made several metals' volumes over 5% too large in our tests."], "caution": "Some of these results are doubtful; see the notes after them.", "structure": {"cell": {"a": 2.817, "c": 13.87}, "sites": [["Cr", "1a", 0, 0, 0], ["Mn", "2h", 0.5, 0.5, 0.1197], ["Mn", "2h", 0.5, 0.5, 0.3728], ["Al", "1b", 0, 0, 0.5], ["Al", "2g", 0, 0, 0.2441]], "relaxed_in": "r²SCAN", "starting_structure": "a calculated one from the Alexandria database"}, "values": {"magnetic_order": "antiferromagnetic", "kind_of_order_is_decided_in_this_method": true, "net_moment_μB_per_formula_unit": 0.0, "site_moments_μB": {"Cr": [2.96, -2.96], "Mn1": [3.02, -3.02], "Mn2": [3.21, -3.21]}, "list_of_orders": [{"order": "the ground state's order (spins opposed in all of the Cr–Mn1 pairs at 2.60 Å, none of the Mn1–Mn1 pairs at 3.46 Å, all of the Mn2–Mn2 pairs at 3.62 Å and all of the Mn1–Mn2 pairs at 3.65 Å)", "energy_meV_per_magnetic_atom": -22}, {"order": "spins opposed in all of the Cr–Mn1 pairs at 2.60 Å, none of the Mn1–Mn1 pairs at 3.46 Å, none of the Mn2–Mn2 pairs at 3.62 Å and all of the Mn1–Mn2 pairs at 3.65 Å", "energy_meV_per_magnetic_atom": -21}, {"order": "spins opposed in all of the Cr–Mn1 pairs at 2.60 Å, none of the Mn1–Mn1 pairs at 3.46 Å, all of the Mn2–Mn2 pairs at 3.62 Å and half of the Mn1–Mn2 pairs at 3.65 Å", "energy_meV_per_magnetic_atom": -19.0}, {"order": "Cr opposed to Mn (spins opposed in all of the Cr–Mn1 pairs at 2.60 Å, none of the Mn1–Mn1 pairs at 3.46 Å, none of the Mn2–Mn2 pairs at 3.62 Å and none of the Mn1–Mn2 pairs at 3.65 Å)", "energy_meV_per_magnetic_atom": 0}]}, "ground_state": {"method": "r²SCAN", "program": "dft", "energy_above_hull_meV_per_atom": 40}, "notes_on_the_results": {"notes": ["By their coarse meshes of k-points, the list's energies can be several meV off.", "Spins are opposed in all of the Cr–Mn1 pairs at 2.59 Å and in none of the Cr–Cr pairs at 2.82 Å. The spins form alternating (001) layers, 1.7 to 3.5 Å apart.", "This is the lowest state found from 34 collinear starts. The list's distances and energies, per Cr or Mn atom, are from rougher runs with fewer k-points, on the structure relaxed from parallel spins. With the two compared states relaxed and with the full k-points, this state lies 39 meV per Cr or Mn atom below the state that parallel spins led to. Some spins of a parallel start turned over by themselves, so there is no relaxed parallel state to compare with. The list leaves out further states, from −7.3 up."]}}